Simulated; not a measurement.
{"formula": "BaIn2Sb2", "space_group": "P6_3/mmc", "property": "optical response and colour of a metal", "method": {"name": "r²SCAN+rVV10", "program": "dft", "known_error": "In our tests on 21 metals, its reflectance near 633 nm missed the measured one by 4 percentage points in the median, but by 19 to 28 in copper, TiN and AuAl₂, and in an earlier test by 38 in VN."}, "notes": ["The spectrum is that of independent particles, without local fields or spin–orbit coupling. The free electrons' damping isn't calculated, but taken as 0.1 eV. The transitions between bands are smeared by 0.1 eV, and their lifetimes, which would smooth peaks and dips, are left out.", "A reflectance is a flat surface's at normal incidence, and the colour is that of its mirror reflection in daylight. They and ε are means over polarisations. The film is free-standing and has that mean ε, and the sunlight is AM1.5G. The sphere is far smaller than the wavelength, and a value for a range is a mean over photon energy.", "The remaining notes are on the crystal's structure and ground state.", "The ground state's two gaps alone don't show whether spin–orbit coupling has inverted the bands."], "caution": "Some of these results are doubtful; see the notes after them.", "structure": {"cell": {"a": 4.61, "c": 19.187}, "sites": [["Ba", "2a", 0, 0, 0], ["In", "4f", "1/3", "2/3", 0.1773], ["Sb", "4f", "1/3", "2/3", 0.6172]], "relaxed_in": "r²SCAN+rVV10", "starting_structure": "a calculated one, made by putting other elements into a structure from the Materials Project or the Crystallography Open Database and relaxing it with the learned potential PET-OMat"}, "values": {"unscreened_plasma_energy_of_free_electrons_eV": null, "polarisation_of_plasmon_and_onset": "none, as they are those of the mean ε", "lowest_plasmon_eV": null, "interband_onset_eV": null, "reflectance_percent": {"450 nm": 54, "550 nm": 47, "633 nm": 45, "650 nm": 45}, "permittivity_at_633_nm": {"ε1": 21, "ε2": 12}, "interband_ε2": {"0.5 eV": 1.6, "0.75 eV": 1.6, "1 eV": 1.8, "1.25 eV": 2.6, "1.5 eV": 3.9, "2 eV": 12, "3 eV": 22, "5 eV": 7.4}, "colour_CIELAB": {"L*": 74, "a*": 0, "b*": -6, "C*": 6}, "sunlight_absorbed_by_an_opaque_piece_percent": 57, "daylight_through_a_10_nm_film_percent": 24, "width_of_hyperbolic_range_eV": 0.0, "absorption_of_a_small_sphere_in_water_um2_per_um3": {"400 to 700 nm": 7.9, "700 to 1350 nm": 1.0}, "mean_interband_ε2_from_800_to_2500_nm": 2.2}, "ground_state": {"method": "r²SCAN+rVV10", "program": "dft", "energy_above_hull_meV_per_atom": 0, "magnetic_order": "none"}, "notes_on_the_results": {"notes": ["In this method it is a semimetal, whose few free carriers depend on how the Fermi level is smeared. Their plasma energy comes out about 0.2 eV (0.1 across c and 0.3 along c), which is too rough to count as a value, and the plasmon gets none either.", "Up to 8 eV, the mean ε₂ of the transitions between bands has a local peak of 26 at 2.8 eV. It is already over 1 at 0.3 eV, the lowest energy that is looked at, so no onset is given.", "At 633 nm, depending on the polarisation, it reflects 43% across c and 49% along c, a contrast of 6 points.", "The absorption of a small sphere of it in water has no strong, clear peak between 0.5 and 5 eV, but rises to 71 μm² per μm³ by 5 eV. The sphere's plasmon needs ε₁ near −3.5 and a small ε₂.", "From 4.13 eV to 4.69 eV, ε₁ is negative for one polarisation and positive for another, and that is the widest of several such stretches. But to count as hyperbolic it has to be larger in size than ε₂ in both, and no such range is 0.05 eV wide. Within that stretch it comes nearest at 4.36 eV, where ε is −5.6 + 9.3i across c and 1.3 + 9.2i along c.", "The remaining notes are on the crystal's structure and ground state.", "The ground state's bands, in r²SCAN+rVV10, touch or overlap only slightly, and that functional can close a real gap."]}, "run_times": {"this_property": ["r²SCAN+rVV10 single point with independent-particle optics (10 atoms, 128 k-points, 170 bands, k·p interpolation between the k-points): 93 s on 4 vCPUs (AMD EPYC)."]}}